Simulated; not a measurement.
{"formula": "C18H10N2O", "space_group": "P-1", "property": "electric field gradients and quadrupole couplings", "method": {"name": "r²SCAN+rVV10", "program": "dft", "known_error": "In our tests on 74 crystals, 83 quadrupole couplings of various elements lay typically 10% from the measured ones, and within 25% four times in five, though small ones can be far off."}, "notes": ["The gradients are for atoms at rest. Vzz is the tensor's principal value of largest size. A coupling is the size of eQVzz/h, for the isotope's tabulated quadrupole moment Q (Stone, IAEA, INDC(NDS)-0833, 2021). A site's number counts its element's sites in the structure's order.", "Our tests had no ²H, and no ¹⁴N in a molecule. Where water or a CH₃, NH₃ or NH₄ group turns, a measured coupling is an average, and can be far smaller."], "caution": "Some of these results are doubtful; see the notes after them.", "values": {"sites": {"C1": {"Vzz_1e21_V_per_m2": -2.29, "asymmetry": 0.7}, "C2": {"Vzz_1e21_V_per_m2": 3.5, "asymmetry": 0.2}, "C3": {"Vzz_1e21_V_per_m2": 1.56, "asymmetry": 0.38}, "C4": {"Vzz_1e21_V_per_m2": -3.34, "asymmetry": 0.08}, "C5": {"Vzz_1e21_V_per_m2": -3.45, "asymmetry": 0.08}, "C6": {"Vzz_1e21_V_per_m2": 1.73, "asymmetry": 0.58}, "C7": {"Vzz_1e21_V_per_m2": 3.16, "asymmetry": 0.38}, "C8": {"Vzz_1e21_V_per_m2": -4.03, "asymmetry": 0.08}, "C9": {"Vzz_1e21_V_per_m2": 2.95, "asymmetry": 0.22}, "C10": {"Vzz_1e21_V_per_m2": 2.01, "asymmetry": 0.84}, "C11": {"Vzz_1e21_V_per_m2": 3.02, "asymmetry": 0.1}, "C12": {"Vzz_1e21_V_per_m2": -3.8, "asymmetry": 0.46}, "C13": {"Vzz_1e21_V_per_m2": 3.22, "asymmetry": 0.2}, "C14": {"Vzz_1e21_V_per_m2": 3.26, "asymmetry": 0.1}, "C15": {"Vzz_1e21_V_per_m2": 3.48, "asymmetry": 0.02}, "C16": {"Vzz_1e21_V_per_m2": 3.02, "asymmetry": 0.12}, "C17": {"Vzz_1e21_V_per_m2": 2.44, "asymmetry": 0.4}, "C18": {"Vzz_1e21_V_per_m2": 3.61, "asymmetry": 0.05}, "H1": {"Vzz_1e21_V_per_m2": 2.88, "asymmetry": 0.11, "isotope": "2H", "quadrupole_coupling_size_MHz": 0.199, "highest_NQR_line_MHz": 0.155}, "H2": {"Vzz_1e21_V_per_m2": 2.83, "asymmetry": 0.07, "isotope": "2H", "quadrupole_coupling_size_MHz": 0.196, "highest_NQR_line_MHz": 0.15}, "H3": {"Vzz_1e21_V_per_m2": 2.88, "asymmetry": 0.07, "isotope": "2H", "quadrupole_coupling_size_MHz": 0.199, "highest_NQR_line_MHz": 0.152}, "H4": {"Vzz_1e21_V_per_m2": 2.89, "asymmetry": 0.06, "isotope": "2H", "quadrupole_coupling_size_MHz": 0.2, "highest_NQR_line_MHz": 0.153}, "H5": {"Vzz_1e21_V_per_m2": 2.84, "asymmetry": 0.04, "isotope": "2H", "quadrupole_coupling_size_MHz": 0.196, "highest_NQR_line_MHz": 0.149}, "H6": {"Vzz_1e21_V_per_m2": 2.81, "asymmetry": 0.06, "isotope": "2H", "quadrupole_coupling_size_MHz": 0.194, "highest_NQR_line_MHz": 0.149}, "H7": {"Vzz_1e21_V_per_m2": 2.79, "asymmetry": 0.07, "isotope": "2H", "quadrupole_coupling_size_MHz": 0.193, "highest_NQR_line_MHz": 0.148}, "H8": {"Vzz_1e21_V_per_m2": 2.87, "asymmetry": 0.06, "isotope": "2H", "quadrupole_coupling_size_MHz": 0.198, "highest_NQR_line_MHz": 0.152}, "H9": {"Vzz_1e21_V_per_m2": 2.89, "asymmetry": 0.05, "isotope": "2H", "quadrupole_coupling_size_MHz": 0.2, "highest_NQR_line_MHz": 0.152}, "H10": {"Vzz_1e21_V_per_m2": 2.85, "asymmetry": 0.03, "isotope": "2H", "quadrupole_coupling_size_MHz": 0.197, "highest_NQR_line_MHz": 0.149}, "O": {"Vzz_1e21_V_per_m2": 15.1, "asymmetry": 0.18, "isotope": "17O", "quadrupole_coupling_size_MHz": 9.36, "highest_NQR_line_MHz": 2.79}, "N1": {"Vzz_1e21_V_per_m2": -7.55, "asymmetry": 0.41, "Vzz_axis": "towards a neighbouring C", "isotope": "14N", "quadrupole_coupling_size_MHz": 3.73, "highest_NQR_line_MHz": 3.18}, "N2": {"Vzz_1e21_V_per_m2": -7.52, "asymmetry": 0.45, "Vzz_axis": "towards a neighbouring C", "isotope": "14N", "quadrupole_coupling_size_MHz": 3.72, "highest_NQR_line_MHz": 3.21}}}, "structure": {"cell": {"a": 7.199, "b": 9.308, "c": 9.857, "alpha": 76.83, "beta": 74.96, "gamma": 85.72}, "sites": [["C", "2i", 0.0558, 0.3682, 0.2382], ["C", "2i", 0.0703, 0.5407, 0.6824], ["C", "2i", 0.0878, 0.3899, 0.7471], ["C", "2i", 0.1038, 0.2194, 0.2872], ["C", "2i", 0.1649, 0.4292, 0.0981], ["C", "2i", 0.1842, 0.5879, 0.5359], ["C", "2i", 0.2011, 0.7345, 0.4555], ["C", "2i", 0.1985, 0.2922, 0.6752], ["C", "2i", 0.2133, 0.0916, 0.8853], ["C", "2i", 0.2338, 0.1381, 0.7367], ["C", "2i", 0.2593, 0.9475, 0.9435], ["C", "2i", 0.2887, 0.479, 0.4672], ["C", "2i", 0.2995, 0.0372, 0.648], ["C", "2i", 0.3122, 0.7677, 0.3159], ["C", "2i", 0.3265, 0.8479, 0.8549], ["C", "2i", 0.3454, 0.8935, 0.7074], ["C", "2i", 0.3981, 0.5116, 0.3256], ["C", "2i", 0.4085, 0.6561, 0.2498], ["H", "2i", 0.0102, 0.3491, 0.8574], ["H", "2i", 0.128, 0.8241, 0.502], ["H", "2i", 0.1662, 0.1688, 0.9552], ["H", "2i", 0.2426, 0.9134, 0.0586], ["H", "2i", 0.3244, 0.8823, 0.2599], ["H", "2i", 0.3117, 0.071, 0.5334], ["H", "2i", 0.3622, 0.7351, 0.9007], ["H", "2i", 0.3964, 0.8164, 0.6377], ["H", "2i", 0.4748, 0.4239, 0.2771], ["H", "2i", 0.4951, 0.6812, 0.1399], ["O", "2i", 0.2911, 0.3342, 0.5352], ["N", "2i", 0.1531, 0.0976, 0.3204], ["N", "2i", 0.2575, 0.4783, 0.9836]], "relaxed_in": "r²SCAN+rVV10", "starting_structure": "a measured one from the Crystallography Open Database"}, "ground_state": {"method": "r²SCAN+rVV10", "program": "dft", "energy_above_hull_meV_per_atom": 280, "magnetic_order": "none"}, "notes_on_the_results": {"notes": ["By Löwdin's projections, N1's p orbital along the axis of Vzz holds 1.48 electrons, and the two across it 1.12 each on average; N2's p orbital along the axis of Vzz holds 1.49 electrons, and the two across it 1.13 each on average. These counts move charge from anions to cations, so they compare only between sites with like neighbours, and to about 0.03 electron. In our tests such counts followed large changes of a gradient, but not always those of about 10%.", "Where the asymmetry is near 1, Vzz's sign and axis say little.", "The remaining notes are on the crystal's structure and ground state.", "Its volume ends 7% smaller than in the measured structure from which it began. The calculation leaves out thermal and zero-point expansion.", "In our tests on crystals of molecules, so narrow a gap in r²SCAN+rVV10 was typically 25 to 40% narrower than HSE06's, which may itself be too narrow."]}, "run_times": {"this_property": ["r²SCAN+rVV10 single point with electric field gradients (62 atoms, 72 k-points): 20 s on 16 vCPUs (AMD EPYC).", "r²SCAN+rVV10 single point (62 atoms, 72 k-points): 41 s on 16 vCPUs (AMD EPYC).", "Together these used 16 vCPU-minutes."]}}